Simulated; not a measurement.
{"formula": "MnCu3", "space_group": "P6_3/mmc", "property": "electric field gradients and quadrupole couplings", "method": {"name": "r²SCAN", "program": "dft", "known_error": "In our tests on 74 crystals, none a known magnet or with a U, 83 quadrupole couplings lay typically 10% from the measured ones, but small ones can be far off, and in four salts with nearly degenerate d orbitals Fe's Mössbauer splittings were mostly 1.6 to 3 times too large."}, "notes": ["The gradients are for atoms at rest. Vzz is the tensor's principal value of largest size. A coupling is the size of eQVzz/h, for the isotope's tabulated quadrupole moment Q (Stone, IAEA, INDC(NDS)-0833, 2021).", "The remaining notes are on the crystal's structure and ground state.", "r²SCAN can give a metal moments that are too large, or that the real one lacks, and can choose the wrong order."], "caution": "Some of these results are doubtful; see the notes after them.", "values": {"sites": {"Mn": {"Vzz_1e21_V_per_m2": null}, "Cu": {"Vzz_1e21_V_per_m2": 1.01, "asymmetry": 0.48, "Vzz_axis": "at right angles to c", "isotope": "63Cu", "quadrupole_coupling_size_MHz": 5.37, "highest_NQR_line_MHz": 2.79}}}, "structure": {"cell": {"a": 5.192, "c": 4.228}, "sites": [["Mn", "2c", "1/3", "2/3", 0.25], ["Cu", "6h", 0.8363, 0.6726, 0.25]], "relaxed_in": "r²SCAN", "starting_structure": "a calculated one from the Materials Project"}, "ground_state": {"method": "r²SCAN", "program": "dft", "energy_above_hull_meV_per_atom": 35, "magnetic_order": "antiferromagnetic"}, "notes_on_the_results": {"notes": ["In 10²¹ V/m², Vzz comes out as +0.19 (asymmetry 0.78) at Mn. That isn't given as a value, since it changes much with the k-points.", "At Cu, a coarser mesh of k-points changes the gradient by 6%.", "By Löwdin's projections, Cu's d orbitals hold 9.76 electrons, and dxy + dx²−y² − (dxz + dyz)/2 − dz² is +0.01, with z along the axis of Vzz. These counts move charge from anions to cations, so they compare only between sites with like neighbours, and to about 0.03 electron. A positive imbalance makes Vzz more positive, but uneven p orbitals, which aren't counted, often outweigh it.", "The gradients are those of the magnetic state, whose order, uneven filling of the orbitals or slight distortion can give a site a gradient or an asymmetry that the structure's symmetry forbids. Where it makes a site's atoms differ, the largest is given. Vzz runs from +0.48 to +1.01 at Cu. An NQR line leaves out the hyperfine field of that order, which would split it.", "The remaining notes are on the crystal's structure and ground state.", "In its magnetic order, a distortion strains the crystal by up to 0.2% and shifts atoms by up to 0.03 Å, which is averaged out in the structure that is given."]}, "run_times": {"this_property": ["r²SCAN single point with electric field gradients, 2 runs (32 atoms, spin-polarised): 71 s (126 k-points) and 87 s (280 k-points) on 16 vCPUs (AMD EPYC).", "r²SCAN single point (32 atoms, 432 k-points, spin-polarised): 6.0 min on 16 vCPUs (AMD EPYC).", "Together these used 2.3 vCPU-hours."]}}